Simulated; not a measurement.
{"formula": "La2Pt6AlSi", "space_group": "Pmmn", "property": "electric field gradients and quadrupole couplings", "method": {"name": "r²SCAN", "program": "dft", "known_error": "These runs use's own PAW data, which differ from the ground state's."}, "notes": ["The gradients are for atoms at rest. Vzz is the tensor's principal value of largest size. A coupling is the size of eQVzz/h, for the isotope's tabulated quadrupole moment Q (Stone, IAEA, INDC(NDS)-0833, 2021). A site's number counts its element's sites in the structure's order.", "Spin–orbit coupling is left out, which can move the gradients at and beside Pt. In our tests it moved some heavy elements' by next to nothing, and Bi's in Bi₂Se₃ by over half."], "caution": "Some of these results are doubtful; see the notes after them.", "values": {"sites": {"La": {"Vzz_1e21_V_per_m2": -1.62, "asymmetry": 0.82, "isotope": "139La", "quadrupole_coupling_size_MHz": 8.09, "highest_NQR_line_MHz": 1.61}, "Pt1": {"Vzz_1e21_V_per_m2": -27.1, "asymmetry": 0.6, "Vzz_axis": "along b"}, "Pt2": {"Vzz_1e21_V_per_m2": 19.0, "asymmetry": 0.12, "Vzz_axis": "at 54° to its shortest bond (to Si)"}, "Pt3": {"Vzz_1e21_V_per_m2": -39.2, "asymmetry": 0.8, "Vzz_axis": "at 37° to its shortest bond (to Si)"}, "Al": {"Vzz_1e21_V_per_m2": -2.59, "asymmetry": 0.02, "isotope": "27Al", "quadrupole_coupling_size_MHz": 9.18, "highest_NQR_line_MHz": 2.75}, "Si": {"Vzz_1e21_V_per_m2": -1.44, "asymmetry": 0.85}}}, "structure": {"origin_choice": 2, "cell": {"a": 5.575, "b": 8.693, "c": 8.21}, "sites": [["La", "4e", 0.25, 0.5037, 0.2226], ["Pt", "4e", 0.25, 0.5008, 0.6108], ["Pt", "4f", 0.0017, 0.25, 0.5047], ["Pt", "4f", 0.5017, 0.25, 0.0171], ["Al", "2a", 0.25, 0.25, 0.7672], ["Si", "2b", 0.25, 0.75, 0.7428]], "relaxed_in": "r²SCAN", "starting_structure": "a calculated one from the Alexandria database"}, "ground_state": {"method": "r²SCAN", "program": "dft", "energy_above_hull_meV_per_atom": 46, "magnetic_order": "none"}, "notes_on_the_results": {"notes": ["By Löwdin's projections in the DFT code, Pt1's d orbitals hold 9.01 electrons, and dxy + dx²−y² − (dxz + dyz)/2 − dz² is +0.16, with z along the axis of Vzz; Pt2's d orbitals hold 9.01 electrons, and dxy + dx²−y² − (dxz + dyz)/2 − dz² is −0.12, with z along the axis of Vzz; Pt3's d orbitals hold 9.07 electrons, and dxy + dx²−y² − (dxz + dyz)/2 − dz² is +0.13, with z along the axis of Vzz. These counts move charge from anions to cations, so they compare only between sites with like neighbours, and to about 0.03 electron. A positive imbalance makes Vzz more positive, but uneven p orbitals, which aren't counted, often outweigh it.", "The gradient at Pt1, Pt2 and Pt3 is what is left of large parts that cancel.", "At La, Al and Si, a coarser mesh of k-points may change the gradient by up to a quarter, or by 0.04 × 10²¹ V/m² where it is small.", "We haven't compared a gradient at Pt1, Pt2 and Pt3 with measurement, so the known error doesn't cover it.", "Where the asymmetry is near 1, Vzz's sign and axis say little."]}, "run_times": {"this_property": ["r²SCAN single point with electric field gradients (20 atoms, 480 k-points): 3.9 min on 4 vCPUs (Intel Xeon).", "r²SCAN single point with electric field gradients on a coarser k-mesh as a check (20 atoms, 250 k-points): 79 s on 4 vCPUs (Intel Xeon).", "r²SCAN single point (20 atoms, 250 k-points): 38 s on 16 vCPUs (Intel Xeon).", "Together these used 31 vCPU-minutes."]}}